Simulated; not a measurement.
{"formula": "Sr3AgSbO6", "space_group": "R-3c", "property": "refractive index and optical absorption", "method": {"name": "r²SCAN by independent particles, moved to HSE06's gap, without excitons, local fields, phonons or spin–orbit coupling", "program": "dft", "known_error": "In our tests on 54 crystals with direct gaps over 1.2 eV, it missed the refractive index measured below the gap by 3% on average, while Abbe numbers were about a quarter too high, and absorption near the edge was often only half the measured."}, "notes": ["If p, d or f levels of Sb form a band edge, spin–orbit coupling mixes them, which can brighten a weak or forbidden transition, though not one that parity forbids, and can shrink the spread between polarisations.", "The onsets share the error of HSE06's gap. In our tests on 80 compounds of Cu or Ag, HSE06 missed the measured gap by 0.35 eV on average, and was usually too narrow.", "The remaining notes are on the crystal's structure and ground state.", "r²SCAN puts Cu's and Ag's filled d levels too high, so such a compound's gap is typically 0.8 to 1.5 eV too narrow, and can close."], "values": {"refractive_index_at_long_wavelengths": 1.9, "electronic_permittivity": 3.62, "refractive_index_at_589_nm": 1.94, "refractive_index_at_589_nm_by_polarisation": {"across c": 1.92, "along c": 1.96}, "birefringence_at_long_wavelengths": 0.038, "birefringence_at_589_nm": 0.043, "abbe_number": 37, "onset_of_direct_absorption_at_1_per_μm_eV": 4.63, "onset_above_band_gap_eV": 1.13, "onset_of_direct_absorption_at_10_per_μm_eV": 5.48, "direct_absorption_at_589_nm_per_μm": 0, "efficiency_of_an_ideal_solar_cell_0.5_μm_thick_by_direct_absorption_percent": 0.0}, "structure": {"cell": {"a": 9.722, "c": 11.971}, "sites": [["Ag", "6a", 0, 0, 0.25], ["Sr", "18e", 0.348, 0, 0.25], ["Sb", "6b", 0, 0, 0], ["O", "36f", 0.0246, 0.1811, 0.4048]], "relaxed_in": "r²SCAN", "starting_structure": "a guess, made by putting other elements into another crystal's structure, and relaxing or resizing it with learned potentials"}, "ground_state": {"method": "r²SCAN", "program": "dft", "energy_above_hull_meV_per_atom": 0, "magnetic_order": "none"}, "notes_on_the_results": {"notes": ["Every transition is moved up by 1.08 eV, which makes the least direct gap 3.79 eV, as in HSE06. The band gap in HSE06 is 3.50 eV, and without phonons nothing is absorbed between the two.", "The transition across r²SCAN's least direct gap, at Γ, is weak: its Kane energy 2|p|²/m is 0.07 eV, as a mean over polarisations (0.11 across c and 0.00 along c). That is summed over the 4 transitions within about 0.03 eV of the lowest. The first transition at that point whose mean Kane energy is 1 eV or more lies 0.86 eV higher.", "Direct absorption that is under 1 per μm, but can still matter in a thick piece, begins at the least direct gap of 3.79 eV.", "Some polarisation reaches 1 per μm at 4.30 eV, and at 4.64 eV all of them do, a spread of 0.34 eV. By axis, it is first reached at 4.64 eV across c and 4.30 eV along c.", "Up to 11 eV, the mean ε₂, smoothed, has peaks of 3.4 at 7.1 eV, 3.7 at 8.0 eV and 5.2 at 10.4 eV."]}, "run_times": {"this_property": ["HSE06 single point (22 atoms, 32 k-points): 18 s on 16 vCPUs (AMD EPYC).", "r²SCAN single point with independent-particle optics, 2 runs (22 atoms, 54 k-points): 27 s (1 k-point for the optics, 66 empty bands) and 29 min (99 empty bands) on 4 vCPUs (AMD EPYC).", "Together these used 2.1 vCPU-hours."]}}